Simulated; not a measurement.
{"formula": "Cm2PoS2", "space_group": "P-3m1", "property": "effective masses", "method": {"name": "r²SCAN+rVV10 without spin–orbit coupling or phonons, as the bare bands' conductivity masses, averaged over each edge's carriers at 300 K", "program": "The DFT code and BoltzTraP2 26.3.1", "known_error": "We have no test on magnets or on f bands, whose masses depend strongly on the functional."}, "notes": ["A carrier's mass is the harmonic mean over directions.", "The distance to the next band is the least at one k-point, among the states within 0.1 eV of the edge.", "The moments are held in their order, which a real crystal may have lost at 300 K. Another order, even of nearly the same energy, can halve or double a heavy mass.", "In reality an actinide's 5f bands are much changed by spin–orbit coupling and by correlation, which are left out, so the figures for any edge that is made of them are only a rough guide.", "The remaining notes are on the crystal's structure and ground state.", "Rough estimates, from structures that learned potentials relaxed, put some other structures of this formula higher, and DFT didn't calculate them.", "Nearly all the compounds of Cm and Po from which the hull is built are copies of like elements' compounds, so a missing competing phase is likelier than usual.", "Without spin–orbit coupling, the gap in r²SCAN+rVV10 of a compound of Pb, Bi or Po can be far wider than the real one, as it is in PbTe and Bi₂Te₃.", "With spin–orbit coupling a gap in r²SCAN+rVV10 is usually too narrow, so it needn't be nearer the real one than the gap without.", "r²SCAN+rVV10 can choose the wrong magnetic order, or give one to a crystal that really has none."], "structure": {"cell": {"a": 4.587, "c": 7.781}, "sites": [["Cm", "2d", "1/3", "2/3", 0.2727], ["Po", "1a", 0, 0, 0], ["S", "2d", "1/3", "2/3", 0.634]], "relaxed_in": "r²SCAN+rVV10", "starting_structure": "a guess, made by putting other elements into another crystal's structure, with its cell estimated from like compounds, by learned potentials and a fit to DFT's volumes"}, "values": {"electron_mass_mₑ": 1.4, "electron_masses_by_direction_mₑ": {"in the ab plane": 1.3, "along c": 1.6}, "electron_density_of_states_mass_mₑ": 1.9, "effective_density_of_conduction_states_at_300_K_per_cm3": 6.4e+19, "conduction_bottom_at": "K", "distance_to_the_next_conduction_band_of_its_spin_eV": 0.3, "hole_mass_mₑ": 1.1, "hole_masses_by_direction_mₑ": {"in the ab plane": 0.9, "along c": 1.8}, "hole_density_of_states_mass_mₑ": 1.9, "effective_density_of_valence_states_at_300_K_per_cm3": 6.5e+19, "valence_top_at": "Γ", "distance_to_the_next_valence_band_of_its_spin_eV": 0.0}, "ground_state": {"method": "r²SCAN+rVV10", "program": "dft", "energy_above_hull_meV_per_atom": 0, "magnetic_order": "antiferromagnetic"}, "run_times": {"this_property": ["r²SCAN+rVV10 single point with band energies (5 atoms, 320 k-points, bands at 54 k-points, spin-polarised): 31 s on 4 vCPUs (AMD EPYC).", "r²SCAN+rVV10 single point with band energies, 5 runs (5 atoms, 320 k-points, spin-polarised): from 14 s (bands at 192 k-points) to 64 s (bands at 320 k-points) on 16 vCPUs, summing to 2.3 min.", "BoltzTraP2, band interpolation and Boltzmann transport (5 atoms, 12 bands, 716 irreducible k-points): 45 s on 4 vCPUs (AMD EPYC).", "Together these used 42 vCPU-minutes."]}}